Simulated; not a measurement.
{"material": "amorphous Al₇₅Zr₂₀Ti₅ oxide", "nominal_atomic_percent": {"Al": 28.57, "O": 61.9, "Ti": 1.9, "Zr": 7.62}, "how_its_cells_were_made": "The learned potential PET-MAD-S 1.6 cooled 6 melts of about 98 atoms (starting temperature 3000 to 3800 K) at 67 to 83 K/ps, with its pressure corrected to DFT's, to 45% of their starting temperature, and then to 300 K in a few ps. VASP, in r²SCAN+rVV10 without spin, then relaxed each glass's atoms and volume at 0 K. Springs kept the hot anions from pairing. So fast a quench leaves more disorder than a real glass has, and the composition may really crystallise or unmix.", "cells": 6, "density": {"method": "The volume that VASP's r²SCAN+rVV10 gave after the learned potential's quench.", "known_error": "It was 4% from the measured density (root mean square) in 45 oxide glasses and dense films.", "g_per_cm3": 3.78}, "thermal_conductivity": {"method": "Calculated by the harmonic theory of Allen and Feldman, in r²SCAN+rVV10 without spin, by our plane-wave PAW DFT code. That relaxed each cell's atoms again at its volume, to 0.003 eV/Å, and found its force constants by perturbation theory, at 500 eV and Γ. They were interpolated to 4×4×4 wavevectors, with the long-ranged forces of the Born charges. A mode's diffusivity sums its couplings to the others by the heat flux, and we gave that sum's delta function a Gaussian's standard deviation of 1.4 to 1.5 meV, which is four spacings of the lower half of the modes. The modes have Bose–Einstein statistics, and the structure is frozen at every temperature. Anharmonicity, the long free paths of sound waves, any electrons' heat and a film's interfaces are left out.", "known_error": "It usually reads low, and it failed its check on films. For about 55 bulk oxide glasses at room temperature, it gave a median 0.8 of the measured value, and 0.65 to 1.1 for eight in ten. About a quarter of those were measured as diffusivities, which we multiplied by our own heat capacities. For 19 oxide and nitride films the median was 0.8 too, but that range was 0.5 to 1.6, and it predicted the changes between one laboratory's films no better than assuming none. In–Zn and In–Ga–Zn oxides read 0.45 to 0.75, and no oxide of Hf or Zr could be checked. Other temperatures are nearly unchecked, and the cold values can be much lower still, as Si₃N₄'s was at 100 K.", "numerical_tests": "In tests on three to fourteen oxide cells each, other k-points, a higher cutoff or HSE06 moved the value at 300 K by under 2%. Twice the atoms moved Al₂O₃'s by 2%, and SiO₂'s by −1 ± 8%. VASP's force constants, with our own sum, agreed within 3% in two cells.", "cautions": ["Some of these results are doubtful; see the notes after them."], "at_300_k_w_per_m_k": 1.25, "its_standard_error_over_the_cells": 0.01, "by_cell_at_300_k_w_per_m_k": {"1": 1.22, "2": 1.21, "3": 1.25, "4": 1.27, "5": 1.28, "6": 1.29}, "thermal_diffusivity_at_300_k_mm2_per_s": 0.506, "by_temperature_w_per_m_k": {"100 K": 0.496, "150 K": 0.77, "200 K": 0.981, "250 K": 1.14, "300 K": 1.25, "400 K": 1.4, "500 K": 1.49, "600 K": 1.54}, "notes_on_the_results": {"cautions": ["In cells 2 and 5, halving or doubling the Gaussian changes the value at 100 K by 11%."]}}, "minimum_thermal_conductivity": {"method": "Cahill and Pohl's formula, for comparison, with the speeds of sound from Voigt's averages of VASP's r²SCAN+rVV10 elastic constants. For those a learned potential proposed how the ions follow a strain.", "known_error": "For about 75 oxides and nitrides, the value at 300 K was a median 1.0 times the measured one, and 0.7 to 1.6 for eight in ten. Such cells' Young's moduli average about a fifth under the measured ones, so the speeds are probably a tenth low.", "longitudinal_and_transverse_speeds_km_per_s": [7.28, 3.95], "at_300_k_w_per_m_k": 1.3, "at_high_temperature_w_per_m_k": 1.7}, "thermodynamics": {"method": "Our harmonic sums over the same r²SCAN+rVV10 modes of our DFT code, at constant volume.", "known_error": "They weren't checked against measurements. They leave out anharmonicity, expansion, the glass transition and the configurational entropy.", "heat_capacity_j_per_g_k": {"100 K": 0.201, "150 K": 0.348, "200 K": 0.475, "250 K": 0.577, "300 K": 0.657, "400 K": 0.765, "500 K": 0.829, "600 K": 0.869}, "vibrational_entropy_at_300_k_j_per_k_and_mole_of_atoms": 14.4, "zero_point_energy_mev_per_atom": 85.3}, "vibrations": {"method": "Our sums over the same harmonic r²SCAN+rVV10 modes and Allen–Feldman diffusivities of our DFT code, with the cells pooled. A participation ratio is 1 where all atoms share a mode's energy equally.", "known_error": "They weren't checked against measurements. In four cells of various glasses, VASP's wavenumbers agreed within about 5 cm⁻¹ (root mean square). So small a cell describes the lowest band poorly, and overstates a localised mode's participation ratio.", "columns": ["per cent of the modes", "their mean diffusivity in mm²/s", "per cent of the conductivity at 300 K", "their mean participation ratio at Γ", "per cent of the infrared intensity at Γ, by the Born charges of every cell"], "by_wavenumber_per_cm": {"0 to 50": [0.3, 2.738, 2.4, null, 0.0], "50 to 100": [2.6, 1.008, 7.7, 0.25, 0.4], "100 to 150": [5.4, 0.666, 10.2, 0.32, 0.9], "150 to 200": [6.7, 0.594, 11.0, 0.41, 1.7], "200 to 250": [7.6, 0.556, 11.3, 0.47, 2.8], "250 to 300": [7.8, 0.547, 11.0, 0.48, 4.1], "300 to 350": [7.5, 0.516, 9.4, 0.48, 4.8], "350 to 400": [7.4, 0.482, 8.0, 0.48, 7.5], "400 to 450": [6.9, 0.452, 6.6, 0.45, 8.2], "450 to 500": [6.6, 0.418, 5.4, 0.43, 9.1], "500 to 550": [6.3, 0.39, 4.4, 0.43, 8.8], "550 to 600": [5.8, 0.359, 3.4, 0.38, 10.0], "600 to 650": [5.2, 0.322, 2.4, 0.35, 9.0], "650 to 700": [4.6, 0.299, 1.8, 0.33, 7.4], "700 to 750": [4.5, 0.286, 1.5, 0.3, 7.2], "750 to 800": [4.5, 0.264, 1.2, 0.26, 6.8], "800 to 850": [4.1, 0.267, 1.0, 0.24, 4.7], "850 to 900": [3.3, 0.259, 0.7, 0.19, 3.1], "900 to 950": [2.0, 0.247, 0.4, 0.12, 2.4], "950 to 1000": [0.8, 0.203, 0.1, 0.06, 0.9], "1050 to 1100": [0.1, 0.022, 0.0, 0.02, 0.1]}}, "dielectric_response": {"method": "Perturbation theory in r²SCAN+rVV10 by our DFT code, on a shifted 2×2×2 mesh, with the ions' part from the harmonic modes at Γ. One soft mode can dominate that part in a cell, so these are medians over every cell.", "known_error": "These weren't themselves checked against measurements. In 356 oxide cells both constants were a median 2% above those of a method in VASP, whose static constant erred by about 25% against measured oxides. That one was 1.6 to 1.8 times too high for five of nine films with much La or Zr, and only 0.4 to 0.6 of the four highest measured constants, those of Nb₂O₅, SrTa₂O₆, LaLuO₃ and a bismuth borate.", "electronic_dielectric_constant": 3.35, "static_dielectric_constant": 11.3, "mean_born_charges_e": {"Al": 2.88, "O": -2.04, "Ti": 4.16, "Zr": 4.69}}, "run_times": ["r²SCAN+rVV10 relaxation, perturbation theory with a field and Allen–Feldman sums in our DFT code, 6 runs (97 to 100 atoms): 333 to 418 s each on 16 vCPUs (AMD EPYC)."]}